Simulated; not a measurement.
{"material": "amorphous SiO₂/largely crystalline HfO₂ with an oxide layer of 50% Lu and 50% Tl", "family": "dipole layers between amorphous silica and largely crystalline hafnia", "design": {"dopant": "Tl", "codopant": "Lu", "share": 50}, "added_cations_1e14_per_cm2": {"Lu": 3.63, "Tl": 3.63}, "method": "Learned potentials made this structure. NEP89 quenched the two films, and PET-MAD relaxed them, and then, with every mass set to 25 u, melted the middle of the stack at 5000 K, held it at 3200 K for 4.5 ps, cooled it to 1400 K in 9 ps and then to 100 K, and relaxed it. r²SCAN at 500 eV (PAW, Γ point, dipole correction) then relaxed it for up to 12 steps, towards 0.12 eV/Å. Atoms tagged 0 stayed where the potentials put them, and those tagged 2 moved as one body. The undoped stacks' and crystalline oxides' values were calculated beforehand in the DFT code, with the same PAW files. A threshold shift is the vacuum step of a blank, which is the same stack with a layer of HfO₂, less this stack's.", "check_against_measurements": "This method missed its check: for six elements, differences between mean shifts were 0.32 V off, where 0.25 was allowed and predicting no change gives 0.44. That supports a large change's direction, and not its size. The other quantities are unchecked. No measured shift was compared for Lu. No measured shift was compared for Tl.", "limits": "There is no silicon channel, gate metal or fixed charge, and the layer was put at the interface by hand. The potentials have no explicit long-range electrostatics. PET-MAD's energies favour large dipoles more than r²SCAN's do, so it probably exaggerates differences between layers. The slab's free faces can set its gap. The melt's height is fixed by an assumed volume for each oxide, which the added thickness mostly repeats.", "note": "This is one small glass. Its step scatters from glass to glass by 0.6 to 1.2 V, depending on the layer, so only the mean of many is a prediction. A state's shares are as the DFT code divides it among the atoms, and another division would give other shares.", "zero_of_the_shifts": "The blank only adds HfO₂ to HfO₂, which should shift nothing, yet its vacuum step lies 0.26 ± 0.05 V from that of the stack with no layer, for an unknown cause. So the zero of these shifts is unsure by about that much, and those from the blank were mostly more negative than the measured ones.", "threshold_shift_of_all_cells_V": {"mean": -0.734, "standard_error": 0.084, "cells": 125, "mean_from_the_stack_with_no_layer": -0.454}, "r2SCAN": {"vacuum_step_hafnia_less_silica_eV": -0.643, "slab_gap_eV": 3.746, "highest_filled_state_shares": {"Si": 0.0, "O": 0.95, "Hf": 0.05, "Tl": 0.0, "Lu": 0.0}, "lowest_empty_state_shares": {"Si": 0.02, "O": 0.34, "Hf": 0.03, "Tl": 0.59, "Lu": 0.02}, "threshold_shift_V": -1.051, "largest_force_left_eV_per_angstrom": 0.104, "dopants": {"Lu": {"effective_coordination_number": 5.08, "oxygen_bond_angstrom": 2.19, "share_of_its_oxygens_on_Si": 0.47, "share_of_its_oxygens_on_Hf": 0.58}, "Tl": {"effective_coordination_number": 4.16, "oxygen_bond_angstrom": 2.71, "share_of_its_oxygens_on_Si": 0.83, "share_of_its_oxygens_on_Hf": 0.22}}, "Si_O_Si_bridges": 41, "oxygens_on_one_Si": 14, "O_O_bonds": 0}, "structure_from_the_learned_potentials": {"cell_angstrom": [10.5, 10.5, 29.0], "elements": "Si O O O O O Si O O O O O Si Si O Si O O O Si O O O Si O Si Si Si O O Si Si O Si Si Si O O O Si Si O Si O O Si O O O O O Si O Si O O O O Si O Si O Si O O O O O O O O O O O O O O O Hf Hf O O O O O Hf Hf Hf Hf O O O O O O O Hf O Hf Hf O Hf O Hf Hf O O O O O Hf O O O O O O Hf O O O Hf O O Hf Hf O Hf O O Hf O Hf Hf O Hf O O O O O O Hf Hf Tl Tl O Lu O Lu Tl Lu O O O O O Tl O Lu", "tags": "1101111100111111100001001000011101100010000010000010101010100010111001111112221212212121112122112122222122211121121221121211111222122122111222111111111111111111", "positions_angstrom": [[10.137, 2.362, 11.662], [1.196, 5.047, 16.47], [5.498, 1.942, 7.726], [7.644, 7.808, 11.087], [10.005, 1.114, 12.815], [5.236, 9.046, 11.712], [3.213, 5.757, 9.546], [9.038, 8.105, 17.185], [8.62, 5.064, 6.626], [3.021, 6.167, 7.932], [3.955, 2.655, 12.239], [7.336, 5.309, 11.512], [6.585, 9.043, 10.806], [7.24, 3.758, 11.993], [2.702, 9.972, 15.995], [0.38, 0.634, 17.008], [3.932, 6.97, 10.27], [2.45, 4.68, 5.723], [6.457, 4.384, 7.955], [3.416, 8.642, 6.187], [3.221, 0.674, 7.366], [8.231, 5.97, 9.123], [1.993, 8.897, 6.983], [6.089, 3.212, 6.904], [1.285, 7.569, 11.826], [8.752, 9.887, 7.248], [2.376, 6.126, 6.418], [6.188, 8.374, 7.738], [5.011, 3.895, 5.9], [4.05, 1.748, 9.869], [0.754, 6.759, 10.505], [4.502, 3.072, 10.791], [9.232, 0.253, 5.949], [8.232, 6.35, 10.678], [1.572, 7.118, 13.407], [0.744, 7.982, 7.51], [3.233, 3.182, 7.719], [9.786, 8.64, 7.421], [0.819, 7.709, 9.154], [7.53, 5.58, 7.742], [8.826, 3.444, 6.528], [0.48, 1.343, 7.566], [0.002, 1.269, 6.007], [3.533, 9.895, 5.157], [1.694, 5.503, 10.126], [3.462, 3.5, 6.12], [7.404, 2.807, 6.056], [4.726, 8.61, 7.12], [8.807, 0.345, 8.568], [3.287, 2.171, 5.213], [1.377, 1.928, 16.975], [3.953, 1.818, 8.268], [0.944, 3.183, 11.996], [2.821, 0.724, 5.76], [4.033, 4.398, 10.021], [9.991, 2.781, 5.6], [6.136, 2.969, 11.024], [9.069, 2.975, 8.07], [2.852, 9.82, 14.402], [6.768, 6.92, 7.32], [9.789, 1.638, 8.627], [0.836, 6.633, 6.58], [0.498, 1.139, 14.122], [7.237, 9.408, 7.074], [7.212, 10.444, 11.287], [10.261, 1.776, 10.147], [2.274, 5.673, 13.445], [3.229, 7.18, 5.506], [1.272, 0.677, 5.246], [8.691, 3.101, 11.777], [9.798, 6.295, 11.024], [6.12, 8.789, 9.277], [4.118, 5.404, 20.075], [9.463, 0.948, 17.786], [10.439, 0.312, 15.44], [10.114, 5.405, 23.794], [2.057, 5.411, 23.833], [7.625, 3.663, 22.025], [3.556, 1.969, 16.912], [0.909, 0.155, 23.414], [6.612, 0.959, 14.127], [10.151, 3.655, 21.836], [2.058, 8.904, 23.833], [3.986, 2.696, 15.097], [4.858, 5.417, 23.775], [10.253, 0.432, 19.775], [3.489, 8.91, 22.299], [10.481, 3.625, 19.854], [2.466, 5.534, 17.986], [6.988, 0.047, 18.153], [4.86, 1.916, 23.777], [4.026, 0.275, 18.049], [10.151, 7.157, 21.837], [4.9, 7.162, 21.816], [6.186, 8.951, 19.954], [8.871, 1.86, 20.156], [8.742, 5.413, 22.321], [4.323, 10.229, 13.955], [8.741, 1.913, 22.321], [0.909, 7.158, 23.416], [7.627, 7.165, 22.026], [6.15, 0.165, 23.408], [4.859, 8.914, 23.773], [6.258, 2.591, 15.096], [0.91, 3.656, 23.416], [2.371, 0.157, 22.015], [4.899, 3.66, 21.82], [3.649, 8.882, 20.047], [0.279, 7.236, 14.4], [3.92, 7.085, 17.998], [6.151, 3.664, 23.408], [1.315, 4.982, 19.408], [8.937, 5.248, 20.141], [7.299, 5.414, 23.838], [3.811, 1.887, 20.21], [2.373, 3.66, 22.018], [10.114, 8.913, 23.793], [7.817, 8.792, 18.635], [6.261, 1.929, 19.739], [2.061, 1.906, 23.833], [0.996, 1.936, 19.869], [6.151, 7.164, 23.405], [6.823, 6.92, 18.666], [3.604, 3.69, 17.976], [4.986, 7.29, 19.706], [10.42, 6.921, 16.347], [1.853, 0.391, 13.648], [3.49, 1.909, 22.301], [7.302, 1.916, 23.843], [7.623, 0.166, 22.027], [4.88, 3.491, 19.682], [7.299, 8.916, 23.839], [3.489, 5.412, 22.301], [5.182, 0.232, 19.699], [2.37, 7.16, 22.014], [8.741, 8.915, 22.319], [9.288, 3.523, 18.222], [1.386, 7.322, 17.605], [9.038, 5.477, 16.573], [4.898, 0.163, 21.82], [10.119, 1.906, 23.789], [10.149, 0.153, 21.834], [8.058, 5.328, 18.402], [7.59, 2.045, 18.127], [5.886, 9.508, 15.724], [4.851, 6.718, 12.617], [9.064, 9.178, 20.07], [2.398, 3.578, 13.454], [5.662, 2.034, 16.981], [5.42, 0.651, 12.42], [3.12, 9.21, 10.211], [2.742, 8.984, 17.964], [6.598, 4.046, 18.529], [2.607, 8.285, 13.906], [0.714, 2.68, 14.559], [6.694, 3.761, 13.501], [7.996, 2.728, 16.108], [8.571, 9.5, 13.316], [0.895, 10.074, 18.143], [10.113, 3.579, 16.242]]}, "structure_after_r2SCAN": {"cell_angstrom": [10.5, 10.5, 29.0], "elements": "Si O O O O O Si O O O O O Si Si O Si O O O Si O O O Si O Si Si Si O O Si Si O Si Si Si O O O Si Si O Si O O Si O O O O O Si O Si O O O O Si O Si O Si O O O O O O O O O O O O O O O Hf Hf O O O O O Hf Hf Hf Hf O O O O O O O Hf O Hf Hf O Hf O Hf Hf O O O O O Hf O O O O O O Hf O O O Hf O O Hf Hf O Hf O O Hf O Hf Hf O Hf O O O O O O Hf Hf Tl Tl O Lu O Lu Tl Lu O O O O O Tl O Lu", "tags": "1101111100111111100001001000011101100010000010000010101010100010111001111112221212212121112122112122222122211121121221121211111222122122111222111111111111111111", "positions_angstrom": [[10.192, 2.449, 11.619], [1.278, 5.339, 16.427], [5.498, 1.942, 7.726], [7.784, 7.893, 11.008], [10.037, 1.244, 12.796], [5.385, 9.061, 11.783], [3.251, 5.778, 9.536], [9.122, 8.334, 17.162], [8.62, 5.064, 6.626], [3.021, 6.167, 7.932], [4.044, 2.732, 12.203], [7.327, 5.393, 11.412], [6.67, 9.09, 10.783], [7.289, 3.846, 11.901], [2.65, 9.777, 15.861], [0.474, 0.899, 16.934], [3.965, 6.991, 10.264], [2.45, 4.68, 5.723], [6.457, 4.384, 7.955], [3.416, 8.642, 6.187], [3.221, 0.674, 7.366], [8.292, 6.002, 9.076], [1.993, 8.897, 6.983], [6.089, 3.212, 6.904], [1.281, 7.64, 11.735], [8.752, 9.887, 7.248], [2.376, 6.126, 6.418], [6.188, 8.374, 7.738], [5.011, 3.895, 5.9], [4.08, 1.771, 9.867], [0.779, 6.75, 10.472], [4.572, 3.111, 10.742], [9.232, 0.253, 5.949], [8.294, 6.403, 10.623], [1.661, 7.264, 13.303], [0.744, 7.982, 7.51], [3.233, 3.182, 7.719], [9.786, 8.64, 7.421], [0.831, 7.696, 9.132], [7.53, 5.58, 7.742], [8.826, 3.444, 6.528], [0.48, 1.343, 7.566], [0.002, 1.269, 6.007], [3.533, 9.895, 5.157], [1.745, 5.506, 10.127], [3.462, 3.5, 6.12], [7.404, 2.807, 6.056], [4.726, 8.61, 7.12], [8.807, 0.345, 8.568], [3.287, 2.171, 5.213], [1.557, 2.111, 16.837], [3.953, 1.818, 8.268], [1.024, 3.246, 11.914], [2.821, 0.724, 5.76], [4.104, 4.428, 9.963], [9.991, 2.781, 5.6], [6.21, 3.014, 10.947], [9.069, 2.975, 8.07], [2.905, 9.892, 14.294], [6.768, 6.92, 7.32], [9.789, 1.638, 8.627], [0.836, 6.633, 6.58], [0.558, 1.286, 14.078], [7.237, 9.408, 7.074], [7.264, 10.526, 11.197], [10.28, 1.786, 10.137], [2.308, 5.796, 13.373], [3.229, 7.18, 5.506], [1.272, 0.677, 5.246], [8.763, 3.232, 11.716], [9.843, 6.245, 11.0], [6.119, 8.784, 9.285], [4.232, 5.758, 19.991], [9.593, 1.328, 17.694], [10.495, 0.494, 15.404], [10.232, 5.768, 23.689], [2.175, 5.774, 23.728], [7.743, 4.026, 21.92], [3.674, 2.35, 16.883], [1.027, 0.519, 23.309], [6.707, 1.097, 14.101], [10.269, 4.018, 21.732], [2.176, 9.268, 23.728], [4.058, 2.941, 15.025], [4.976, 5.78, 23.67], [10.359, 0.794, 19.689], [3.607, 9.273, 22.194], [10.582, 3.984, 19.752], [2.562, 5.865, 17.935], [7.116, 0.39, 18.041], [4.978, 2.279, 23.672], [4.111, 0.556, 17.86], [10.269, 7.52, 21.732], [5.018, 7.525, 21.712], [6.28, 9.313, 19.849], [8.975, 2.228, 20.044], [8.86, 5.776, 22.216], [4.368, 10.434, 13.964], [8.859, 2.276, 22.216], [1.027, 7.521, 23.311], [7.745, 7.528, 21.921], [6.268, 0.528, 23.304], [4.976, 9.277, 23.668], [6.361, 2.761, 15.024], [1.028, 4.02, 23.311], [2.489, 0.52, 21.91], [5.016, 4.023, 21.715], [3.763, 9.244, 19.957], [0.438, 7.508, 14.346], [4.016, 7.408, 17.911], [6.269, 4.027, 23.303], [1.467, 5.297, 19.387], [9.052, 5.612, 20.017], [7.416, 5.778, 23.733], [3.923, 2.244, 20.061], [2.491, 4.023, 21.913], [10.232, 9.276, 23.688], [7.912, 9.13, 18.567], [6.365, 2.257, 19.651], [2.178, 2.269, 23.728], [1.099, 2.294, 19.757], [6.269, 7.528, 23.3], [6.913, 7.247, 18.611], [3.737, 4.074, 17.89], [5.093, 7.634, 19.61], [10.537, 7.202, 16.292], [1.886, 0.494, 13.604], [3.608, 2.272, 22.196], [7.419, 2.279, 23.738], [7.741, 0.529, 21.922], [5.017, 3.854, 19.593], [7.416, 9.279, 23.734], [3.607, 5.775, 22.196], [5.261, 0.574, 19.57], [2.488, 7.523, 21.909], [8.859, 9.278, 22.214], [9.405, 3.883, 18.106], [1.417, 7.589, 17.646], [9.123, 5.777, 16.411], [5.016, 0.526, 21.715], [10.236, 2.27, 23.684], [10.267, 0.516, 21.729], [8.179, 5.697, 18.277], [7.706, 2.393, 18.065], [5.844, 9.671, 15.802], [4.927, 6.728, 12.605], [9.156, 9.543, 19.981], [2.485, 3.691, 13.396], [5.762, 2.39, 16.939], [5.519, 0.73, 12.397], [3.165, 9.231, 10.292], [2.79, 9.253, 17.913], [6.74, 4.394, 18.448], [2.786, 8.42, 13.584], [0.773, 2.838, 14.484], [6.731, 3.888, 13.399], [8.093, 3.006, 15.997], [8.611, 9.632, 13.326], [0.948, 10.356, 18.094], [10.176, 3.873, 16.125]]}, "run_times": ["melt and quench of 2 cells with the learned potential PET-MAD, 64 runs (160 atoms): 1,968 to 5,215 s each on 4 vCPUs (AMD EPYC, Intel Xeon).", "r²SCAN relaxation, 125 runs (160 atoms): 128 to 1,288 s each on 16 vCPUs (AMD EPYC, Intel Xeon).", "HSE06 single point, 4 runs (160 atoms): 514 to 918 s each on 16 vCPUs (AMD EPYC, Intel Xeon)."]}